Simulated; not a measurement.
{"formula": "NaTlBeI4", "space_group": "P2_1/m", "property": "Bader charges", "method": {"name": "r²SCAN+rVV10, with Bader's analysis of the density", "program": "our DFT code", "known_error": "In our tests on over 100 crystals, our DFT code's and VASP's mean charges of an element differed by 0.01 e in the median, and by about 0.3 e at most, in perchlorates, where our DFT code's match a calculation with all the electrons."}, "notes": ["A Bader charge is not an oxidation state: in a salt it's usually smaller, and in an alloy it also counts how the atoms share the space.", "Our own script averages the atoms' charges, and gives any maximum of the density on a bond between two like atoms of a non-metal or metalloid to those atoms.", "The values leave out spin–orbit coupling.", "The remaining notes are on the crystal's structure and ground state.", "Without spin–orbit coupling, the gap in r²SCAN+rVV10 of a halide of Tl or Pb is typically about 10% too narrow.", "With spin–orbit coupling a gap in r²SCAN+rVV10 is usually too narrow, so it needn't be nearer the real one than the gap without."], "structure": {"cell": {"a": 7.32, "b": 7.741, "c": 9.07, "beta": 107.69}, "sites": [["Na", "2e", 0.2385, 0.25, 0.0604], ["Tl", "2e", 0.2456, 0.25, 0.5625], ["Be", "2e", 0.7837, 0.25, 0.1886], ["I", "2e", 0.584, 0.25, 0.9233], ["I", "2e", 0.599, 0.25, 0.3695], ["I", "4f", 0.0026, 0.5026, 0.7642]], "relaxed_in": "r²SCAN+rVV10", "starting_structure": "a calculated one from the Alexandria database"}, "values": {"mean_charges_e": {"Na": 0.88, "Tl": 0.65, "Be": 1.62, "I": -0.79}, "mean_basin_volumes_Å3": {"Na": 10.8, "Tl": 32.6, "Be": 2.7, "I": 49.7}}, "ground_state": {"method": "r²SCAN+rVV10", "program": "our DFT code", "energy_above_hull_meV_per_atom": 19, "magnetic_order": "none"}, "run_times": {"this_property": ["Our DFT code, r²SCAN+rVV10 single point with Bader charges (14 atoms, 80 k-points): 29 s on 16 vCPUs (Intel Xeon)."]}}